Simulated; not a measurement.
{"formula": "K2SrCu(NO2)6", "space_group": "Fmmm", "property": "magnetic ordering temperature, exchange couplings and magnons", "method": {"name": "r²SCAN+U (U = 3 eV on Cu) fit to collinear orders' energies, with a classical Monte Carlo", "program": "The DFT code and UppASD 6.0.2", "known_error": "Our tests had too few crystals with such spins to give its error."}, "notes": ["The couplings are from the energies of collinear orders, with the relaxed crystal held. 8 runs were made, in cells of up to 44 atoms. The k-meshes have 18 to 27 points.", "Without a U, this fit gave KCuF₃ five times its measured temperature, so with spins on Cu its temperatures may be far too high.", "The Curie–Weiss temperature is much rougher than an ordering temperature, and can have the wrong sign where couplings compete.", "A coupling's neighbours are the number of such pairs that an atom of its first site has, on average.", "With the same couplings, quantum spins S would have mean-field and Curie–Weiss temperatures (S + 1)/S times as large as these classical ones.", "With a U the couplings and magnons may still be too strong. Classical spins order too low, which can hide that in the temperature.", "The remaining notes are on the crystal's structure and ground state.", "In our tests on ten oxides and oxychlorides of divalent Cu, the gap in r²SCAN with a U missed measured ones by 0.4 eV on average, and was from 1.0 too narrow to 0.4 too wide.", "r²SCAN+U can choose the wrong magnetic order, or give one to a crystal that really has none."], "caution": "Some of these results are doubtful; see the notes after them.", "structure": {"cell": {"a": 10.387, "b": 10.422, "c": 10.905}, "sites": [["K", "8f", 0.25, 0.25, 0.25], ["Sr", "4a", 0, 0, 0], ["Cu", "4b", 0, 0, 0.5], ["N", "8g", 0.3035, 0, 0], ["N", "8h", 0, 0.3035, 0], ["N", "8i", 0, 0, 0.2876], ["O", "16m", 0, 0.102, 0.2268], ["O", "16n", 0.2418, 0, 0.0977], ["O", "16o", 0.1026, 0.242, 0]], "relaxed_in": "r²SCAN+U (U = 3 eV on Cu)", "starting_structure": "a measured one from the Crystallography Open Database"}, "values": {"neel_temperature_K": 2.1, "mean_field_temperature_K": 5.1, "curie_weiss_temperature_K": -5.1, "model_keeps_the_order": true, "magnon_bandwidth_meV": 2.6, "fastest_magnon_speed_km_per_s": 2.1, "mean_spins_with_what_they_induce_μB": {"Cu": 1.0}, "chief_couplings": [{"pair": "Cu–Cu", "distance_Å": 7.36, "neighbours": 4, "spins": "opposed", "J_meV": -0.33}]}, "ground_state": {"method": "r²SCAN+U", "program": "dft", "energy_above_hull_meV_per_atom": 139, "magnetic_order": "antiferromagnetic"}, "notes_on_the_results": {"notes": ["They are fitted to E = −Σ J e·e over pairs of unit vectors, so a positive J favours parallel spins. There are 3 couplings, out to 7.5 Å, which take in those of longer bonds. Of the couplings, 2 are too small to tell from none, and taken as none. The fit misses the energies by 0.06 meV per spin, where those energies span 1.4 meV per spin. So large a misfit could hide weak couplings that matter, so the results are rough.", "All of one atom's couplings add up to: Cu +1.31 meV. In such a sum each counts as positive where it favours this order. In the model, parallel spins lie 1.3 meV per spin above this order, with the structure held.", "In the model this order is stable against every small turn, so no spiral, canting or other order lies lower.", "In one direction its order has next to no stiffness, since its layers or chains are hardly coupled or since couplings cancel, and a lone layer or chain of such spins never quite orders. So the Monte Carlo's figure is only an estimate: the temperature at which the order spreads across the finite sample that was simulated, or across one of its layers. Whether and where the real crystal orders would depend on its anisotropy and on quantum fluctuations, which are left out.", "The magnons are from linear spin-wave theory without anisotropy. The long waves' speed in the slowest direction couldn't be settled.", "The remaining notes are on the crystal's structure and ground state.", "The spins lie 7.4 Å or more apart and hardly couple, so they would be paramagnetic at all but the lowest temperatures."]}, "run_times": {"this_property": ["r²SCAN+U single point, 8 runs (44 atoms, spin-polarised): from 14 s to 23 s (both of those: 3×3×3 k-mesh) on 16 vCPUs (AMD EPYC), summing to 2.4 min.", "UppASD, classical Heisenberg Monte Carlo temperature scan with the model's ground state and spin waves (2 spins and 4 couplings per cell, supercells of some thousands of spins): 31 s on 16 vCPUs (AMD EPYC).", "Together these used 47 vCPU-minutes."]}}